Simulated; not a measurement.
{"formula": "Ag2AuAl", "space_group": "P4/nmm", "property": "plasma frequency and Fermi velocity", "method": {"name": "r²SCAN", "program": "The DFT code and BoltzTraP2 26.3.1", "known_error": "In our tests on 28 metals, its plasma frequencies missed the measured ones by 13% in the median and were mostly too high, most of all in the magnets Fe and FeSn, at 1.7 and 2.6 times the measured."}, "notes": ["BoltzTraP2 interpolated the bands from 942 irreducible k-points. The sums over the Fermi surface are at 300 K, without spin–orbit coupling. The plasma frequency is Drude's, unscreened. All electrons are taken to have one mean free path λ, which isn't calculated. Correlations that make electrons heavier are left out."], "values": {"plasma_frequency_eV": 7.29, "rms_fermi_velocity_1e5_m_per_s": 11.5, "resistivity_times_mean_free_path_1e-16_ohm_m2": 11.1, "lowest_plasma_frequency_eV": 6.8, "highest_plasma_frequency_eV": 7.52, "resistivity_times_mean_free_path_along_best_axis_1e-16_ohm_m2": 10.4, "resistivity_times_mean_free_path_along_worst_axis_1e-16_ohm_m2": 12.7}, "structure": {"origin_choice": 2, "cell": {"a": 4.292, "c": 7.252}, "sites": [["Ag", "2a", 0.75, 0.25, 0], ["Ag", "2c", 0.25, 0.25, 0.257], ["Au", "2c", 0.25, 0.25, 0.7112], ["Al", "2b", 0.75, 0.25, 0.5]], "relaxed_in": "r²SCAN", "starting_structure": "a calculated one from the Alexandria database"}, "ground_state": {"method": "r²SCAN", "program": "dft", "energy_above_hull_meV_per_atom": 44, "magnetic_order": "none"}, "notes_on_the_results": {"notes": ["The plasma frequency is 7.52 eV in the ab plane and 6.80 along c, with a root mean square of 7.29. On their own k-mesh, these sums have 0.26 states per eV and atom at the Fermi level.", "The resistivity times λ is 10.4 × 10⁻¹⁶ Ω m² in the ab plane and 12.7 along c, with a harmonic mean of 11.1."]}, "run_times": {"this_property": ["r²SCAN single point with band energies, 2 runs (8 atoms, 384 k-points): 15 s (bands at 72 k-points) and 16 s (bands at 147 k-points) on 4 vCPUs (AMD EPYC).", "r²SCAN single point with band energies, 5 runs (8 atoms, 384 k-points): from 6 s (bands at 360 k-points) to 15 s (bands at 320 k-points) on 16 vCPUs (AMD EPYC), summing to 56 s.", "BoltzTraP2, band interpolation and Boltzmann transport, 4 runs (8 atoms): from 13 s (4 bands, 72 irreducible k-points) to 18 s (5 bands, 942 irreducible k-points) on 4 vCPUs (AMD EPYC), summing to 62 s.", "Together these used 21 vCPU-minutes."]}}